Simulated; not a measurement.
{"material": "amorphous Co₇₈Hf₁₄Nb₈", "nominal_atomic_percent": {"Co": 78.0, "Hf": 14.0, "Nb": 8.0}, "how_its_cells_were_made": "The learned potential PET-OMat-S 1.0 cooled 4 melts of about 100 atoms (starting temperature 2000 to 2200 K) at 16 to 17 K/ps, with its pressure corrected to DFT's, to 45% of their starting temperature, and then to 300 K in a few ps. VASP, in r²SCAN at one k-point, with collinear spin from a ferromagnetic start, then relaxed each glass's atoms and volume at 0 K. So fast a quench leaves more disorder than a real glass has, and the composition may really crystallise or unmix.", "cell": "Number 1 of 4. One cell's values scatter about the glass's.", "atoms_in_the_cell": {"Co": 78, "Hf": 14, "Nb": 8}, "structure": {"method": "A learned potential's quench, relaxed in r²SCAN by VASP.", "cubic_cell_side_angstrom": 10.862, "positions_angstrom": {"Co": [[5.26, 10.41, 0.94], [8.41, 10.47, 4.8], [1.39, 0.53, 7.59], [8.76, 9.01, 0.31], [7.29, 6.94, 10.22], [3.53, 5.55, 5.05], [1.38, 7.61, 10.73], [3.26, 7.3, 9.16], [1.88, 9.19, 8.88], [5.32, 1.34, 6.87], [7.54, 3.19, 1.65], [6.51, 4.24, 10.44], [8.8, 3.25, 7.59], [8.72, 9.66, 2.66], [9.95, 7.1, 3.89], [10.51, 4.96, 7.96], [8.72, 4.88, 0.69], [4.64, 2.35, 4.86], [4.58, 3.88, 6.69], [8.82, 2.09, 5.29], [5.77, 1.97, 10.66], [1.35, 2.85, 8.69], [4.91, 7.93, 0.23], [9.77, 0.3, 1.18], [4.19, 9.86, 9.78], [7.42, 0.23, 0.93], [5.08, 5.98, 9.92], [0.2, 9.83, 10.5], [8.77, 10.64, 9.6], [8.93, 8.56, 6.05], [4.46, 6.2, 7.36], [8.55, 4.8, 9.27], [6.76, 8.58, 1.54], [3.99, 1.33, 8.92], [0.05, 1.35, 10.33], [4.61, 10.74, 4.78], [8.25, 1.28, 2.98], [2.94, 2.2, 6.94], [1.45, 5.28, 9.76], [8.71, 7.12, 1.74], [6.2, 0.3, 9.06], [6.31, 2.74, 8.46], [2.61, 3.42, 4.9], [4.34, 6.63, 3.08], [10.52, 3.85, 10.15], [0.83, 7.13, 8.34], [4.49, 3.76, 0.97], [3.64, 1.28, 0.51], [4.55, 8.83, 2.72], [6.4, 10.22, 3.31], [6.87, 3.16, 6.23], [10.11, 2.6, 1.47], [10.17, 1.46, 8.21], [10.43, 0.77, 3.6], [2.47, 4.74, 2.92], [3.67, 0.15, 2.69], [10.62, 9.31, 4.46], [5.42, 8.18, 8.36], [3.06, 2.38, 2.72], [6.84, 7.31, 6.48], [2.6, 7.62, 6.85], [7.74, 8.8, 8.21], [0.55, 4.9, 4.71], [9.0, 6.85, 7.83], [2.07, 0.44, 9.88], [4.7, 4.13, 3.26], [6.4, 9.75, 6.29], [7.11, 3.4, 3.96], [2.25, 9.48, 3.6], [0.88, 2.88, 3.25], [10.39, 0.17, 6.04], [8.31, 5.32, 3.19], [10.86, 7.12, 6.16], [6.66, 1.11, 4.94], [1.48, 9.4, 6.03], [6.63, 9.26, 10.16], [1.3, 0.65, 1.77], [9.52, 3.38, 3.56]], "Hf": [[3.9, 3.87, 9.26], [5.63, 1.75, 2.45], [0.11, 5.32, 1.95], [1.76, 7.12, 4.12], [6.28, 5.79, 1.71], [3.76, 10.18, 7.28], [0.11, 8.67, 1.93], [8.35, 2.22, 10.18], [4.53, 8.08, 5.27], [3.06, 6.03, 0.85], [8.92, 5.22, 5.69], [7.4, 7.81, 4.02], [9.95, 6.91, 10.22], [2.01, 5.05, 7.01]], "Nb": [[2.76, 9.34, 0.84], [6.64, 5.32, 7.94], [10.33, 9.44, 8.01], [0.24, 2.69, 6.08], [5.94, 5.4, 5.02], [2.06, 0.82, 4.74], [1.79, 3.09, 0.6], [7.96, 0.64, 7.28]]}}, "density": {"method": "The volume that VASP's r²SCAN gave after the learned potential's quench.", "known_error": "Against 31 measured amorphous metals it was 3% high on average, and its root-mean-square error in a change was 9%.", "g_per_cm3": 10.2}}